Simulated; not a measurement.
{"material": "amorphous Hf₀.₇Tb₀.₃O₁.₈₅ on GaN", "family": "amorphous insulators on GaN and silicon carbide", "design": {"channel": "GaN", "host": "Hf", "guest": "Tb", "share": 0.3, "nitrogen": 0}, "what": "one periodic stack of amorphous Hf₀.₇Tb₀.₃O₁.₈₅ and GaN(0001), with two interfaces", "formula": "Ga120Hf28Tb12H18N120O83", "method": "Quenched from the melt with the learned potential PET-MAD, and partly relaxed in r²SCAN (our DFT code) with the channel's inner planes held. The barriers use this stack's line-up, HSE06 edges for the channel, and dielectric-dependent PBE0 edges for the vibrating glass. The channel is two mirrored halves, whose backs are capped with hydrogen and face each other across a gap.", "check_against_measurements": {"summary": "Barriers for holes were compared with 18 photoemission values from three groups, mostly of simple oxides on GaN. A change of insulator within one group's values was 0.63 eV off, against 1.03 eV for predicting no change, but among the metal oxides alone it was hardly better than predicting no change. Barriers for electrons failed the same check (1.6 eV off, no better than no change), and oxynitrides, the interface's own dipole and the other properties are unchecked.", "properties": {"barrier for holes": {"bar": "missed, with an error in a change of 0.63 eV, where 0.5 was allowed and predicting no change gives 1.03", "least_change_taken_as_resolved": "0.65 eV"}}, "failed": {"barrier for electrons": "an error in a change of 1.63 eV, against a bar of 0.50 and 1.60 for predicting no change"}}, "known_limit": "Against 12 measured cases on GaN and SiC, ten of this method's conduction edges were within about 0.8 eV, as often high as low. MgO's was about 3 eV too low, and that of an oxide of Al and Ti 1.5 eV too high. So a change in the barrier for electrons between insulators was no better than predicting none. Where our DFT code holds a lanthanide's 4f shell in the core, it uses pslibrary's PAW files with an added f projector. That projector was set by agreement with VASP, so a repeat in VASP isn't wholly independent.", "caveats": ["The learned potential treated Tb as Y. DFT has Tb with its 4f shell in the core, so the edges leave out any 4f levels.", "By our own rule, a cell is partly crystallised if its cations' strongest Bragg peak is over half a perfect crystal's. Glassy ones have 0.15 to 0.4 of it, and some lie between.", "The hybrid's gaps of these glasses can miss those of real films by about 2 eV either way. Silica's is 9.9 eV against a measured 8.9 (Afanas'ev and Stesmans, 2000), and MgO's barriers on GaN are 2.3 eV for holes and 0.1 for electrons, against a measured 1.2 and 2.8 (Supardan and colleagues, 2019)."], "against_photoemission": "This very pair wasn't compared. In the check's HfO₂ on GaN, the barrier for holes is 0.31 eV above the median of 2 series of measurements (whose values span 1.3 eV). This design may miss by another amount.", "quench_ps": 13.8, "partly_crystallised": false, "strongest_bragg_peak_of_the_cations": 0.262, "barriers_ev": {"electrons": 1.999, "holes": 0.902}, "r2scan_gap_at_one_k_point_ev": 2.2, "largest_force_left_ev_angstrom": 0.123, "structure_from_learned_potential": {"lattice_angstrom": [[9.567, 5.524, 0.0], [-9.567, 5.524, 0.0], [0.0, 0.0, 47.453]], "sites_fractional": [["Ga", 0.9966, 0.4991, 0.5896], ["Ga", 0.1704, 0.8338, 0.5928], ["Ga", 0.9994, 0.9964, 0.5913], ["Ga", 0.1635, 0.3279, 0.5875], ["Ga", 0.33, 0.6658, 0.5898], ["Ga", 0.3318, 0.1571, 0.5929], ["Ga", 0.4995, 0.4965, 0.5898], ["Ga", 0.6631, 0.8307, 0.5901], ["Ga", 0.5016, 0.9993, 0.5932], ["Ga", 0.6632, 0.3299, 0.592], ["Ga", 0.8297, 0.6651, 0.5926], ["Ga", 0.8396, 0.1648, 0.5931], ["N", 0.1637, 0.6659, 0.5773], ["N", 0.3354, 0.9958, 0.5779], ["N", 0.1688, 0.1616, 0.5773], ["N", 0.3334, 0.4989, 0.5773], ["N", 0.4972, 0.8326, 0.5778], ["N", 0.4959, 0.3278, 0.5783], ["N", 0.6649, 0.6643, 0.5775], ["N", 0.8321, 0.9963, 0.5776], ["N", 0.67, 0.1654, 0.5796], ["N", 0.8281, 0.4981, 0.5779], ["N", 0.0001, 0.8283, 0.5792], ["N", 0.9973, 0.3328, 0.5771], ["Ga", 0.1663, 0.6672, 0.5364], ["Ga", 0.3337, 0.9993, 0.5369], ["Ga", 0.1676, 0.165, 0.5364], ["Ga", 0.3339, 0.5004, 0.536], ["Ga", 0.4997, 0.834, 0.5366], ["Ga", 0.4992, 0.3317, 0.5369], ["Ga", 0.667, 0.6666, 0.5364], ["Ga", 0.8336, 0.0, 0.5367], ["Ga", 0.6673, 0.1663, 0.5376], ["Ga", 0.832, 0.4998, 0.5367], ["Ga", 0.0002, 0.8322, 0.5373], ["Ga", 0.9986, 0.3329, 0.5361], ["N", 0.0, 0.5, 0.5231], ["N", 0.1667, 0.8333, 0.5231], ["N", 0.0, 0.0, 0.5231], ["N", 0.1667, 0.3333, 0.5231], ["N", 0.3333, 0.6667, 0.5231], ["N", 0.3333, 0.1667, 0.5231], ["N", 0.5, 0.5, 0.5231], ["N", 0.6667, 0.8333, 0.5231], ["N", 0.5, 0.0, 0.5231], ["N", 0.6667, 0.3333, 0.5231], ["N", 0.8333, 0.6667, 0.5231], ["N", 0.8333, 0.1667, 0.5231], ["Ga", 0.0, 0.5, 0.4818], ["Ga", 0.1667, 0.8333, 0.4818], ["Ga", 0.0, 0.0, 0.4818], ["Ga", 0.1667, 0.3333, 0.4818], ["Ga", 0.3333, 0.6667, 0.4818], ["Ga", 0.3333, 0.1667, 0.4818], ["Ga", 0.5, 0.5, 0.4818], ["Ga", 0.6667, 0.8333, 0.4818], ["Ga", 0.5, 0.0, 0.4818], ["Ga", 0.6667, 0.3333, 0.4818], ["Ga", 0.8333, 0.6667, 0.4818], ["Ga", 0.8333, 0.1667, 0.4818], ["N", 0.1667, 0.6667, 0.4683], ["N", 0.3333, 1.0, 0.4683], ["N", 0.1667, 0.1667, 0.4683], ["N", 0.3333, 0.5, 0.4683], ["N", 0.5, 0.8333, 0.4683], ["N", 0.5, 0.3333, 0.4683], ["N", 0.6667, 0.6667, 0.4683], ["N", 0.8333, 1.0, 0.4683], ["N", 0.6667, 0.1667, 0.4683], ["N", 0.8333, 0.5, 0.4683], ["N", 0.0, 0.8333, 0.4683], ["N", 1.0, 0.3333, 0.4683], ["Ga", 0.1667, 0.6667, 0.4271], ["Ga", 0.3333, 1.0, 0.4271], ["Ga", 0.1667, 0.1667, 0.4271], ["Ga", 0.3333, 0.5, 0.4271], ["Ga", 0.5, 0.8333, 0.4271], ["Ga", 0.5, 0.3333, 0.4271], ["Ga", 0.6667, 0.6667, 0.4271], ["Ga", 0.8333, 1.0, 0.4271], ["Ga", 0.6667, 0.1667, 0.4271], ["Ga", 0.8333, 0.5, 0.4271], ["Ga", 0.0, 0.8333, 0.4271], ["Ga", 1.0, 0.3333, 0.4271], ["N", 0.0, 0.5, 0.4136], ["N", 0.1667, 0.8333, 0.4136], ["N", 0.0, 0.0, 0.4136], ["N", 0.1667, 0.3333, 0.4136], ["N", 0.3333, 0.6667, 0.4136], ["N", 0.3333, 0.1667, 0.4136], ["N", 0.5, 0.5, 0.4136], ["N", 0.6667, 0.8333, 0.4136], ["N", 0.5, 0.0, 0.4136], ["N", 0.6667, 0.3333, 0.4136], ["N", 0.8333, 0.6667, 0.4136], ["N", 0.8333, 0.1667, 0.4136], ["Ga", 0.0, 0.5, 0.3723], ["Ga", 0.1667, 0.8333, 0.3723], ["Ga", 0.0, 0.0, 0.3723], ["Ga", 0.1667, 0.3333, 0.3723], ["Ga", 0.3333, 0.6667, 0.3723], ["Ga", 0.3333, 0.1667, 0.3723], ["Ga", 0.5, 0.5, 0.3723], ["Ga", 0.6667, 0.8333, 0.3723], ["Ga", 0.5, 0.0, 0.3723], ["Ga", 0.6667, 0.3333, 0.3723], ["Ga", 0.8333, 0.6667, 0.3723], ["Ga", 0.8333, 0.1667, 0.3723], ["N", 0.1667, 0.6667, 0.3589], ["N", 0.3333, 1.0, 0.3589], ["N", 0.1667, 0.1667, 0.3589], ["N", 0.3333, 0.5, 0.3589], ["N", 0.5, 0.8333, 0.3589], ["N", 0.5, 0.3333, 0.3589], ["N", 0.6667, 0.6667, 0.3589], ["N", 0.8333, 1.0, 0.3589], ["N", 0.6667, 0.1667, 0.3589], ["N", 0.8333, 0.5, 0.3589], ["N", 0.0, 0.8333, 0.3589], ["N", 1.0, 0.3333, 0.3589], ["H", 0.3333, 1.0, 0.3374], ["H", 0.1667, 0.1667, 0.3374], ["H", 0.3333, 0.5, 0.3374], ["H", 0.5, 0.8333, 0.3374], ["H", 0.6667, 0.6667, 0.3374], ["H", 0.6667, 0.1667, 0.3374], ["H", 0.8333, 0.5, 0.3374], ["H", 0.0, 0.8333, 0.3374], ["H", 1.0, 0.3333, 0.3374], ["Ga", 0.9986, 0.5021, 0.0026], ["Ga", 0.1688, 0.8331, 0.0004], ["Ga", 0.0018, 0.0025, 0.001], ["Ga", 0.1679, 0.3409, 0.0008], ["Ga", 0.3363, 0.6682, 0.9994], ["Ga", 0.3354, 0.1659, 0.0009], ["Ga", 0.5021, 0.5007, 0.9991], ["Ga", 0.6688, 0.8356, 0.0006], ["Ga", 0.4994, 0.9975, 0.0001], ["Ga", 0.6664, 0.3358, 0.0013], ["Ga", 0.8333, 0.6679, 0.9991], ["Ga", 0.8348, 0.1693, 0.0005], ["N", 0.1692, 0.667, 0.0139], ["N", 0.3344, 0.9991, 0.0138], ["N", 0.1681, 0.1715, 0.0132], ["N", 0.3362, 0.5019, 0.0133], ["N", 0.5024, 0.8344, 0.0139], ["N", 0.4984, 0.3334, 0.014], ["N", 0.6688, 0.669, 0.0132], ["N", 0.8356, 0.0031, 0.0137], ["N", 0.6668, 0.1658, 0.0136], ["N", 0.8325, 0.5032, 0.0143], ["N", 0.0011, 0.8352, 0.0129], ["N", 0.9997, 0.3347, 0.0141], ["Ga", 0.1679, 0.6671, 0.0549], ["Ga", 0.3338, 0.9997, 0.0548], ["Ga", 0.1671, 0.1675, 0.0547], ["Ga", 0.3344, 0.5006, 0.0545], ["Ga", 0.5002, 0.8334, 0.0548], ["Ga", 0.4997, 0.3336, 0.0548], ["Ga", 0.6671, 0.6668, 0.0544], ["Ga", 0.8334, 0.0003, 0.0549], ["Ga", 0.6665, 0.1662, 0.0547], ["Ga", 0.8329, 0.5007, 0.0551], ["Ga", 0.9999, 0.8331, 0.0545], ["Ga", 0.9999, 0.3331, 0.0552], ["N", 0.0, 0.5, 0.0682], ["N", 0.1667, 0.8333, 0.0682], ["N", 0.0, 0.0, 0.0682], ["N", 0.1667, 0.3333, 0.0682], ["N", 0.3333, 0.6667, 0.0682], ["N", 0.3333, 0.1667, 0.0682], ["N", 0.5, 0.5, 0.0682], ["N", 0.6667, 0.8333, 0.0682], ["N", 0.5, 0.0, 0.0682], ["N", 0.6667, 0.3333, 0.0682], ["N", 0.8333, 0.6667, 0.0682], ["N", 0.8333, 0.1667, 0.0682], ["Ga", 0.0, 0.5, 0.1095], ["Ga", 0.1667, 0.8333, 0.1095], ["Ga", 0.0, 0.0, 0.1095], ["Ga", 0.1667, 0.3333, 0.1095], ["Ga", 0.3333, 0.6667, 0.1095], ["Ga", 0.3333, 0.1667, 0.1095], ["Ga", 0.5, 0.5, 0.1095], ["Ga", 0.6667, 0.8333, 0.1095], ["Ga", 0.5, 0.0, 0.1095], ["Ga", 0.6667, 0.3333, 0.1095], ["Ga", 0.8333, 0.6667, 0.1095], ["Ga", 0.8333, 0.1667, 0.1095], ["N", 0.1667, 0.6667, 0.123], ["N", 0.3333, 1.0, 0.123], ["N", 0.1667, 0.1667, 0.123], ["N", 0.3333, 0.5, 0.123], ["N", 0.5, 0.8333, 0.123], ["N", 0.5, 0.3333, 0.123], ["N", 0.6667, 0.6667, 0.123], ["N", 0.8333, 1.0, 0.123], ["N", 0.6667, 0.1667, 0.123], ["N", 0.8333, 0.5, 0.123], ["N", 0.0, 0.8333, 0.123], ["N", 1.0, 0.3333, 0.123], ["Ga", 0.1667, 0.6667, 0.1642], ["Ga", 0.3333, 1.0, 0.1642], ["Ga", 0.1667, 0.1667, 0.1642], ["Ga", 0.3333, 0.5, 0.1642], ["Ga", 0.5, 0.8333, 0.1642], ["Ga", 0.5, 0.3333, 0.1642], ["Ga", 0.6667, 0.6667, 0.1642], ["Ga", 0.8333, 1.0, 0.1642], ["Ga", 0.6667, 0.1667, 0.1642], ["Ga", 0.8333, 0.5, 0.1642], ["Ga", 0.0, 0.8333, 0.1642], ["Ga", 1.0, 0.3333, 0.1642], ["N", 0.0, 0.5, 0.1777], ["N", 0.1667, 0.8333, 0.1777], ["N", 0.0, 0.0, 0.1777], ["N", 0.1667, 0.3333, 0.1777], ["N", 0.3333, 0.6667, 0.1777], ["N", 0.3333, 0.1667, 0.1777], ["N", 0.5, 0.5, 0.1777], ["N", 0.6667, 0.8333, 0.1777], ["N", 0.5, 0.0, 0.1777], ["N", 0.6667, 0.3333, 0.1777], ["N", 0.8333, 0.6667, 0.1777], ["N", 0.8333, 0.1667, 0.1777], ["Ga", 0.0, 0.5, 0.2189], ["Ga", 0.1667, 0.8333, 0.2189], ["Ga", 0.0, 0.0, 0.2189], ["Ga", 0.1667, 0.3333, 0.2189], ["Ga", 0.3333, 0.6667, 0.2189], ["Ga", 0.3333, 0.1667, 0.2189], ["Ga", 0.5, 0.5, 0.2189], ["Ga", 0.6667, 0.8333, 0.2189], ["Ga", 0.5, 0.0, 0.2189], ["Ga", 0.6667, 0.3333, 0.2189], ["Ga", 0.8333, 0.6667, 0.2189], ["Ga", 0.8333, 0.1667, 0.2189], ["N", 0.1667, 0.6667, 0.2324], ["N", 0.3333, 1.0, 0.2324], ["N", 0.1667, 0.1667, 0.2324], ["N", 0.3333, 0.5, 0.2324], ["N", 0.5, 0.8333, 0.2324], ["N", 0.5, 0.3333, 0.2324], ["N", 0.6667, 0.6667, 0.2324], ["N", 0.8333, 1.0, 0.2324], ["N", 0.6667, 0.1667, 0.2324], ["N", 0.8333, 0.5, 0.2324], ["N", 0.0, 0.8333, 0.2324], ["N", 1.0, 0.3333, 0.2324], ["H", 0.3333, 1.0, 0.2539], ["H", 0.1667, 0.1667, 0.2539], ["H", 0.3333, 0.5, 0.2539], ["H", 0.5, 0.8333, 0.2539], ["H", 0.6667, 0.6667, 0.2539], ["H", 0.6667, 0.1667, 0.2539], ["H", 0.8333, 0.5, 0.2539], ["H", 0.0, 0.8333, 0.2539], ["H", 1.0, 0.3333, 0.2539], ["O", 0.094, 0.4848, 0.7248], ["O", 0.7187, 0.8982, 0.7343], ["Hf", 0.6906, 0.7872, 0.7721], ["Hf", 0.2772, 0.9644, 0.7678], ["O", 0.004, 0.0288, 0.9611], ["O", 0.1791, 0.5052, 0.6747], ["O", 0.5012, 0.9935, 0.9604], ["O", 0.007, 0.1988, 0.9168], ["Tb", 0.4718, 0.3054, 0.6582], ["Hf", 0.7732, 0.4266, 0.8857], ["O", 0.6742, 0.5207, 0.6791], ["O", 0.1195, 0.9593, 0.7957], ["O", 0.2426, 0.1534, 0.9079], ["O", 0.822, 0.1059, 0.8567], ["O", 0.1044, 0.7954, 0.853], ["Tb", 0.14, 0.6189, 0.8645], ["O", 0.9918, 0.5004, 0.9636], ["O", 0.104, 0.2442, 0.8053], ["Tb", 0.5485, 0.01, 0.8776], ["O", 0.3136, 0.3991, 0.7295], ["Hf", 0.0117, 0.6694, 0.9376], ["O", 0.088, 0.5535, 0.9127], ["Hf", 0.0102, 0.3769, 0.9347], ["O", 0.2464, 0.5779, 0.8287], ["O", 0.8412, 0.1797, 0.9601], ["O", 0.5182, 0.9987, 0.6327], ["Tb", 0.6985, 0.0057, 0.657], ["O", 0.3202, 0.2182, 0.8355], ["O", 0.6881, 0.8591, 0.9614], ["O", 0.2986, 0.6386, 0.6285], ["O", 0.1381, 0.3262, 0.864], ["O", 0.8021, 0.3375, 0.6797], ["O", 0.6819, 0.1769, 0.7993], ["Hf", 0.0502, 0.1554, 0.6541], ["O", 0.8418, 0.6654, 0.9597], ["Tb", 0.2417, 0.1577, 0.714], ["O", 0.3926, 0.1278, 0.6862], ["Hf", 0.3103, 0.4813, 0.6483], ["Hf", 0.6518, 0.6787, 0.6553], ["O", 0.5149, 0.1463, 0.912], ["Hf", 0.1753, 0.1881, 0.9431], ["O", 0.2646, 0.2967, 0.6716], ["Hf", 0.8992, 0.9386, 0.7107], ["O", 0.6419, 0.8147, 0.629], ["O", 0.9149, 0.1529, 0.6869], ["O", 0.5433, 0.3531, 0.7302], ["Hf", 0.559, 0.94, 0.729], ["O", 0.4736, 0.039, 0.7502], ["Hf", 0.2164, 0.9924, 0.8356], ["O", 0.1016, 0.8309, 0.9099], ["O", 0.5573, 0.8527, 0.7815], ["O", 0.0257, 0.0936, 0.7383], ["Hf", 0.9602, 0.8133, 0.879], ["O", 0.4038, 0.7245, 0.7345], ["O", 0.1584, 0.3217, 0.6262], ["Hf", 0.8375, 0.0044, 0.9353], ["Hf", 0.2965, 0.5491, 0.712], ["Hf", 0.4376, 0.3964, 0.7629], ["O", 0.3644, 0.6827, 0.9617], ["Hf", 0.9071, 0.3097, 0.7088], ["O", 0.5809, 0.6991, 0.9138], ["Hf", 0.596, 0.6863, 0.85], ["O", 0.2052, 0.7589, 0.7669], ["O", 0.6239, 0.2828, 0.8613], ["O", 0.4433, 0.4876, 0.854], ["O", 0.6575, 0.3442, 0.631], ["O", 0.9274, 0.5006, 0.8601], ["Hf", 0.502, 0.8037, 0.9347], ["Hf", 0.262, 0.3947, 0.829], ["Hf", 0.3688, 0.9757, 0.6607], ["O", 0.4583, 0.5994, 0.6792], ["O", 0.3661, 0.0015, 0.8083], ["Hf", 0.9933, 0.1347, 0.8735], ["O", 0.9019, 0.9387, 0.9028], ["Tb", 0.4212, 0.2681, 0.8793], ["O", 0.6166, 0.5998, 0.7518], ["O", 0.9843, 0.521, 0.6286], ["O", 0.6505, 0.7066, 0.8109], ["Tb", 0.0776, 0.7121, 0.7226], ["O", 0.3542, 0.1318, 0.6309], ["O", 0.8546, 0.6199, 0.9079], ["O", 0.2064, 0.8355, 0.632], ["O", 0.87, 0.1536, 0.6312], ["O", 0.6612, 0.3229, 0.9635], ["O", 0.5254, 0.5046, 0.9613], ["O", 0.751, 0.1658, 0.7317], ["O", 0.3928, 0.846, 0.9064], ["Tb", 0.5301, 0.2163, 0.8197], ["O", 0.3712, 0.0416, 0.8647], ["Tb", 0.7224, 0.0209, 0.8151], ["O", 0.1644, 0.8193, 0.9617], ["Hf", 0.0674, 0.0942, 0.7794], ["O", 0.1589, 0.3494, 0.9603], ["O", 0.3622, 0.4889, 0.7894], ["Hf", 0.8214, 0.4899, 0.6539], ["O", 0.5364, 0.9697, 0.6891], ["O", 0.7968, 0.6503, 0.632], ["O", 0.2547, 0.798, 0.6854], ["O", 0.5962, 0.4327, 0.9041], ["O", 0.0659, 0.0287, 0.6852], ["Hf", 0.7142, 0.5432, 0.7216], ["Hf", 0.6586, 0.5876, 0.931], ["O", 0.7538, 0.8498, 0.6788], ["Tb", 0.6571, 0.2629, 0.7566], ["O", 0.7691, 0.7029, 0.864], ["Hf", 0.149, 0.6573, 0.6547], ["O", 0.8216, 0.3206, 0.9144], ["O", 0.674, 0.009, 0.9171], ["O", 0.49, 0.4972, 0.6304], ["O", 0.5635, 0.3557, 0.7867], ["O", 0.0148, 0.0058, 0.6292], ["O", 0.0479, 0.0009, 0.8561], ["O", 0.3047, 0.1406, 0.9624], ["O", 0.8564, 0.966, 0.7883], ["O", 0.983, 0.624, 0.6797], ["Hf", 0.6546, 0.1764, 0.9407], ["O", 0.1745, 0.9375, 0.7315], ["Tb", 0.3069, 0.9798, 0.9277], ["Tb", 0.3363, 0.6799, 0.7855], ["O", 0.5691, 0.8574, 0.8495], ["O", 0.2854, 0.1816, 0.7635], ["O", 0.8796, 0.7532, 0.7239], ["O", 0.8323, 0.4696, 0.7353]]}, "structure_after_r2scan": {"lattice_angstrom": [[9.567, 5.524, 0.0], [-9.567, 5.524, 0.0], [0.0, 0.0, 47.453]], "sites_fractional": [["Ga", 0.9968, 0.4988, 0.5894], ["Ga", 0.1711, 0.8334, 0.5926], ["Ga", 0.9999, 0.9969, 0.5915], ["Ga", 0.164, 0.3278, 0.5876], ["Ga", 0.3303, 0.6651, 0.5896], ["Ga", 0.3327, 0.1574, 0.5929], ["Ga", 0.4999, 0.4966, 0.5898], ["Ga", 0.6637, 0.8302, 0.5904], ["Ga", 0.5021, 0.999, 0.5933], ["Ga", 0.6634, 0.3298, 0.5917], ["Ga", 0.83, 0.6645, 0.5927], ["Ga", 0.8395, 0.1643, 0.593], ["N", 0.1641, 0.6654, 0.5771], ["N", 0.3362, 0.9958, 0.5778], ["N", 0.1692, 0.1617, 0.5773], ["N", 0.3337, 0.4986, 0.5771], ["N", 0.4979, 0.8322, 0.5778], ["N", 0.4963, 0.3281, 0.5781], ["N", 0.6657, 0.6643, 0.5775], ["N", 0.8324, 0.9957, 0.5776], ["N", 0.6701, 0.1651, 0.5794], ["N", 0.8287, 0.4982, 0.5777], ["N", 0.0006, 0.8284, 0.5793], ["N", 0.998, 0.3325, 0.5771], ["Ga", 0.1663, 0.6672, 0.5364], ["Ga", 0.334, 0.9994, 0.537], ["Ga", 0.1676, 0.1651, 0.5365], ["Ga", 0.3339, 0.5003, 0.5361], ["Ga", 0.4999, 0.8341, 0.5368], ["Ga", 0.4991, 0.3319, 0.5369], ["Ga", 0.6672, 0.6667, 0.5365], ["Ga", 0.8335, 0.9999, 0.5368], ["Ga", 0.6672, 0.1662, 0.5377], ["Ga", 0.832, 0.5, 0.5368], ["Ga", 0.0002, 0.8323, 0.5375], ["Ga", 0.9986, 0.3329, 0.5362], ["N", 0.0, 0.5, 0.5231], ["N", 0.1667, 0.8333, 0.5231], ["N", 0.0, 0.0, 0.5231], ["N", 0.1667, 0.3333, 0.5231], ["N", 0.3333, 0.6667, 0.5231], ["N", 0.3333, 0.1667, 0.5231], ["N", 0.5, 0.5, 0.5231], ["N", 0.6667, 0.8333, 0.5231], ["N", 0.5, 0.0, 0.5231], ["N", 0.6667, 0.3333, 0.5231], ["N", 0.8333, 0.6667, 0.5231], ["N", 0.8333, 0.1667, 0.5231], ["Ga", 0.0, 0.5, 0.4818], ["Ga", 0.1667, 0.8333, 0.4818], ["Ga", 0.0, 0.0, 0.4818], ["Ga", 0.1667, 0.3333, 0.4818], ["Ga", 0.3333, 0.6667, 0.4818], ["Ga", 0.3333, 0.1667, 0.4818], ["Ga", 0.5, 0.5, 0.4818], ["Ga", 0.6667, 0.8333, 0.4818], ["Ga", 0.5, 0.0, 0.4818], ["Ga", 0.6667, 0.3333, 0.4818], ["Ga", 0.8333, 0.6667, 0.4818], ["Ga", 0.8333, 0.1667, 0.4818], ["N", 0.1667, 0.6667, 0.4683], ["N", 0.3333, 1.0, 0.4683], ["N", 0.1667, 0.1667, 0.4683], ["N", 0.3333, 0.5, 0.4683], ["N", 0.5, 0.8333, 0.4683], ["N", 0.5, 0.3333, 0.4683], ["N", 0.6667, 0.6667, 0.4683], ["N", 0.8333, 1.0, 0.4683], ["N", 0.6667, 0.1667, 0.4683], ["N", 0.8333, 0.5, 0.4683], ["N", 0.0, 0.8333, 0.4683], ["N", 1.0, 0.3333, 0.4683], ["Ga", 0.1667, 0.6667, 0.4271], ["Ga", 0.3333, 1.0, 0.4271], ["Ga", 0.1667, 0.1667, 0.4271], ["Ga", 0.3333, 0.5, 0.4271], ["Ga", 0.5, 0.8333, 0.4271], ["Ga", 0.5, 0.3333, 0.4271], ["Ga", 0.6667, 0.6667, 0.4271], ["Ga", 0.8333, 1.0, 0.4271], ["Ga", 0.6667, 0.1667, 0.4271], ["Ga", 0.8333, 0.5, 0.4271], ["Ga", 0.0, 0.8333, 0.4271], ["Ga", 1.0, 0.3333, 0.4271], ["N", 0.0, 0.5, 0.4136], ["N", 0.1667, 0.8333, 0.4136], ["N", 0.0, 0.0, 0.4136], ["N", 0.1667, 0.3333, 0.4136], ["N", 0.3333, 0.6667, 0.4136], ["N", 0.3333, 0.1667, 0.4136], ["N", 0.5, 0.5, 0.4136], ["N", 0.6667, 0.8333, 0.4136], ["N", 0.5, 0.0, 0.4136], ["N", 0.6667, 0.3333, 0.4136], ["N", 0.8333, 0.6667, 0.4136], ["N", 0.8333, 0.1667, 0.4136], ["Ga", 0.0, 0.5, 0.3723], ["Ga", 0.1667, 0.8333, 0.3723], ["Ga", 0.0, 0.0, 0.3723], ["Ga", 0.1667, 0.3333, 0.3723], ["Ga", 0.3333, 0.6667, 0.3723], ["Ga", 0.3333, 0.1667, 0.3723], ["Ga", 0.5, 0.5, 0.3723], ["Ga", 0.6667, 0.8333, 0.3723], ["Ga", 0.5, 0.0, 0.3723], ["Ga", 0.6667, 0.3333, 0.3723], ["Ga", 0.8333, 0.6667, 0.3723], ["Ga", 0.8333, 0.1667, 0.3723], ["N", 0.1667, 0.6667, 0.3589], ["N", 0.3333, 1.0, 0.3589], ["N", 0.1667, 0.1667, 0.3589], ["N", 0.3333, 0.5, 0.3589], ["N", 0.5, 0.8333, 0.3589], ["N", 0.5, 0.3333, 0.3589], ["N", 0.6667, 0.6667, 0.3589], ["N", 0.8333, 1.0, 0.3589], ["N", 0.6667, 0.1667, 0.3589], ["N", 0.8333, 0.5, 0.3589], ["N", 0.0, 0.8333, 0.3589], ["N", 1.0, 0.3333, 0.3589], ["H", 0.3333, 1.0, 0.3374], ["H", 0.1667, 0.1667, 0.3374], ["H", 0.3333, 0.5, 0.3374], ["H", 0.5, 0.8333, 0.3374], ["H", 0.6667, 0.6667, 0.3374], ["H", 0.6667, 0.1667, 0.3374], ["H", 0.8333, 0.5, 0.3374], ["H", 0.0, 0.8333, 0.3374], ["H", 1.0, 0.3333, 0.3374], ["Ga", 0.9983, 0.5038, 0.0022], ["Ga", 0.1685, 0.8344, 0.0001], ["Ga", 0.0013, 0.0038, 0.0007], ["Ga", 0.1682, 0.3429, 0.0006], ["Ga", 0.336, 0.6696, 0.9989], ["Ga", 0.3345, 0.1675, 0.0008], ["Ga", 0.5023, 0.5022, 0.9985], ["Ga", 0.6681, 0.836, 0.0001], ["Ga", 0.4992, 0.999, 0.9999], ["Ga", 0.6661, 0.3374, 0.0012], ["Ga", 0.8331, 0.6693, 0.9988], ["Ga", 0.8345, 0.171, 0.0003], ["N", 0.1692, 0.6684, 0.0137], ["N", 0.3342, 0.0007, 0.0136], ["N", 0.1674, 0.1729, 0.0131], ["N", 0.3367, 0.5038, 0.013], ["N", 0.5022, 0.8355, 0.0136], ["N", 0.4981, 0.335, 0.0138], ["N", 0.6685, 0.6701, 0.013], ["N", 0.8349, 0.004, 0.0134], ["N", 0.6665, 0.1673, 0.0135], ["N", 0.8324, 0.5048, 0.0142], ["N", 0.0011, 0.8366, 0.0128], ["N", 0.9999, 0.3366, 0.0139], ["Ga", 0.1679, 0.6672, 0.0547], ["Ga", 0.3337, 0.9999, 0.0547], ["Ga", 0.1669, 0.1678, 0.0546], ["Ga", 0.3345, 0.5009, 0.0543], ["Ga", 0.5003, 0.8336, 0.0545], ["Ga", 0.4996, 0.3339, 0.0547], ["Ga", 0.667, 0.6669, 0.0542], ["Ga", 0.8332, 0.0003, 0.0547], ["Ga", 0.6664, 0.1663, 0.0546], ["Ga", 0.8329, 0.5009, 0.055], ["Ga", 0.9998, 0.8332, 0.0543], ["Ga", 1.0, 0.3334, 0.055], ["N", 0.0, 0.5, 0.0682], ["N", 0.1667, 0.8333, 0.0682], ["N", 0.0, 0.0, 0.0682], ["N", 0.1667, 0.3333, 0.0682], ["N", 0.3333, 0.6667, 0.0682], ["N", 0.3333, 0.1667, 0.0682], ["N", 0.5, 0.5, 0.0682], ["N", 0.6667, 0.8333, 0.0682], ["N", 0.5, 0.0, 0.0682], ["N", 0.6667, 0.3333, 0.0682], ["N", 0.8333, 0.6667, 0.0682], ["N", 0.8333, 0.1667, 0.0682], ["Ga", 0.0, 0.5, 0.1095], ["Ga", 0.1667, 0.8333, 0.1095], ["Ga", 0.0, 0.0, 0.1095], ["Ga", 0.1667, 0.3333, 0.1095], ["Ga", 0.3333, 0.6667, 0.1095], ["Ga", 0.3333, 0.1667, 0.1095], ["Ga", 0.5, 0.5, 0.1095], ["Ga", 0.6667, 0.8333, 0.1095], ["Ga", 0.5, 0.0, 0.1095], ["Ga", 0.6667, 0.3333, 0.1095], ["Ga", 0.8333, 0.6667, 0.1095], ["Ga", 0.8333, 0.1667, 0.1095], ["N", 0.1667, 0.6667, 0.123], ["N", 0.3333, 1.0, 0.123], ["N", 0.1667, 0.1667, 0.123], ["N", 0.3333, 0.5, 0.123], ["N", 0.5, 0.8333, 0.123], ["N", 0.5, 0.3333, 0.123], ["N", 0.6667, 0.6667, 0.123], ["N", 0.8333, 1.0, 0.123], ["N", 0.6667, 0.1667, 0.123], ["N", 0.8333, 0.5, 0.123], ["N", 0.0, 0.8333, 0.123], ["N", 1.0, 0.3333, 0.123], ["Ga", 0.1667, 0.6667, 0.1642], ["Ga", 0.3333, 1.0, 0.1642], ["Ga", 0.1667, 0.1667, 0.1642], ["Ga", 0.3333, 0.5, 0.1642], ["Ga", 0.5, 0.8333, 0.1642], ["Ga", 0.5, 0.3333, 0.1642], ["Ga", 0.6667, 0.6667, 0.1642], ["Ga", 0.8333, 1.0, 0.1642], ["Ga", 0.6667, 0.1667, 0.1642], ["Ga", 0.8333, 0.5, 0.1642], ["Ga", 0.0, 0.8333, 0.1642], ["Ga", 1.0, 0.3333, 0.1642], ["N", 0.0, 0.5, 0.1777], ["N", 0.1667, 0.8333, 0.1777], ["N", 0.0, 0.0, 0.1777], ["N", 0.1667, 0.3333, 0.1777], ["N", 0.3333, 0.6667, 0.1777], ["N", 0.3333, 0.1667, 0.1777], ["N", 0.5, 0.5, 0.1777], ["N", 0.6667, 0.8333, 0.1777], ["N", 0.5, 0.0, 0.1777], ["N", 0.6667, 0.3333, 0.1777], ["N", 0.8333, 0.6667, 0.1777], ["N", 0.8333, 0.1667, 0.1777], ["Ga", 0.0, 0.5, 0.2189], ["Ga", 0.1667, 0.8333, 0.2189], ["Ga", 0.0, 0.0, 0.2189], ["Ga", 0.1667, 0.3333, 0.2189], ["Ga", 0.3333, 0.6667, 0.2189], ["Ga", 0.3333, 0.1667, 0.2189], ["Ga", 0.5, 0.5, 0.2189], ["Ga", 0.6667, 0.8333, 0.2189], ["Ga", 0.5, 0.0, 0.2189], ["Ga", 0.6667, 0.3333, 0.2189], ["Ga", 0.8333, 0.6667, 0.2189], ["Ga", 0.8333, 0.1667, 0.2189], ["N", 0.1667, 0.6667, 0.2324], ["N", 0.3333, 1.0, 0.2324], ["N", 0.1667, 0.1667, 0.2324], ["N", 0.3333, 0.5, 0.2324], ["N", 0.5, 0.8333, 0.2324], ["N", 0.5, 0.3333, 0.2324], ["N", 0.6667, 0.6667, 0.2324], ["N", 0.8333, 1.0, 0.2324], ["N", 0.6667, 0.1667, 0.2324], ["N", 0.8333, 0.5, 0.2324], ["N", 0.0, 0.8333, 0.2324], ["N", 1.0, 0.3333, 0.2324], ["H", 0.3333, 1.0, 0.2539], ["H", 0.1667, 0.1667, 0.2539], ["H", 0.3333, 0.5, 0.2539], ["H", 0.5, 0.8333, 0.2539], ["H", 0.6667, 0.6667, 0.2539], ["H", 0.6667, 0.1667, 0.2539], ["H", 0.8333, 0.5, 0.2539], ["H", 0.0, 0.8333, 0.2539], ["H", 1.0, 0.3333, 0.2539], ["O", 0.0906, 0.4772, 0.7243], ["O", 0.7159, 0.8866, 0.7335], ["Hf", 0.688, 0.7828, 0.7717], ["Hf", 0.2706, 0.9604, 0.7678], ["O", 0.002, 0.0304, 0.961], ["O", 0.1835, 0.509, 0.6745], ["O", 0.5005, 0.995, 0.9603], ["O", 0.0048, 0.2015, 0.9169], ["Tb", 0.4731, 0.3053, 0.6591], ["Hf", 0.7713, 0.4299, 0.8861], ["O", 0.6757, 0.5188, 0.6793], ["O", 0.1142, 0.9575, 0.7959], ["O", 0.2388, 0.1547, 0.9079], ["O", 0.8143, 0.1027, 0.8576], ["O", 0.0992, 0.7986, 0.8527], ["Tb", 0.1389, 0.6253, 0.8642], ["O", 0.9896, 0.5036, 0.9633], ["O", 0.0958, 0.243, 0.8048], ["Tb", 0.5517, 0.0185, 0.8774], ["O", 0.3131, 0.3949, 0.7296], ["Hf", 0.0094, 0.6734, 0.9374], ["O", 0.0842, 0.5557, 0.9124], ["Hf", 0.0091, 0.3808, 0.9346], ["O", 0.2419, 0.5762, 0.8287], ["O", 0.8395, 0.182, 0.9602], ["O", 0.5195, 0.9978, 0.6326], ["Tb", 0.6997, 0.0051, 0.6578], ["O", 0.3156, 0.2203, 0.8346], ["O", 0.6853, 0.8569, 0.9607], ["O", 0.2982, 0.6363, 0.628], ["O", 0.1328, 0.3238, 0.8637], ["O", 0.7927, 0.3278, 0.679], ["O", 0.6747, 0.1657, 0.7993], ["Hf", 0.0494, 0.157, 0.6544], ["O", 0.8402, 0.669, 0.9594], ["Tb", 0.2411, 0.1579, 0.714], ["O", 0.3894, 0.123, 0.6861], ["Hf", 0.3125, 0.4818, 0.6484], ["Hf", 0.6539, 0.6781, 0.6557], ["O", 0.515, 0.1527, 0.912], ["Hf", 0.1726, 0.1905, 0.9429], ["O", 0.2643, 0.2968, 0.6716], ["Hf", 0.9008, 0.9288, 0.7111], ["O", 0.6441, 0.8138, 0.6291], ["O", 0.914, 0.1566, 0.6866], ["O", 0.5367, 0.3461, 0.7299], ["Hf", 0.5572, 0.9342, 0.7297], ["O", 0.4644, 0.0305, 0.7497], ["Hf", 0.2118, 0.9953, 0.8355], ["O", 0.0985, 0.8332, 0.9094], ["O", 0.557, 0.8544, 0.7789], ["O", 0.0213, 0.0877, 0.7384], ["Hf", 0.9556, 0.8157, 0.8788], ["O", 0.397, 0.7181, 0.7343], ["O", 0.161, 0.3223, 0.6261], ["Hf", 0.8352, 0.0074, 0.9355], ["Hf", 0.2931, 0.5429, 0.7122], ["Hf", 0.4349, 0.393, 0.7632], ["O", 0.3607, 0.6845, 0.9611], ["Hf", 0.8974, 0.3057, 0.7093], ["O", 0.5732, 0.7008, 0.9122], ["Hf", 0.5866, 0.6869, 0.8512], ["O", 0.201, 0.7558, 0.7667], ["O", 0.6242, 0.2858, 0.8616], ["O", 0.4377, 0.4867, 0.8541], ["O", 0.6569, 0.3442, 0.6304], ["O", 0.9234, 0.5065, 0.8601], ["Hf", 0.4984, 0.8069, 0.9342], ["Hf", 0.2556, 0.3918, 0.8285], ["Hf", 0.3685, 0.9736, 0.6606], ["O", 0.4605, 0.5964, 0.6793], ["O", 0.3594, 0.998, 0.8082], ["Hf", 0.9877, 0.1348, 0.874], ["O", 0.8972, 0.9399, 0.903], ["Tb", 0.4184, 0.2741, 0.8788], ["O", 0.6186, 0.593, 0.7525], ["O", 0.9834, 0.52, 0.6282], ["O", 0.6341, 0.7116, 0.8117], ["Tb", 0.0802, 0.7092, 0.7222], ["O", 0.3568, 0.1333, 0.6307], ["O", 0.8522, 0.6254, 0.9075], ["O", 0.2078, 0.8337, 0.6314], ["O", 0.8701, 0.154, 0.6308], ["O", 0.6611, 0.3261, 0.9634], ["O", 0.5244, 0.5105, 0.9606], ["O", 0.7425, 0.1526, 0.7314], ["O", 0.3914, 0.851, 0.9059], ["Tb", 0.5275, 0.2113, 0.8202], ["O", 0.371, 0.0485, 0.8639], ["Tb", 0.7174, 0.01, 0.8154], ["O", 0.1624, 0.8222, 0.9615], ["Hf", 0.0643, 0.0933, 0.7793], ["O", 0.1581, 0.3522, 0.9602], ["O", 0.357, 0.4854, 0.7891], ["Hf", 0.8204, 0.4861, 0.6538], ["O", 0.5314, 0.9614, 0.6895], ["O", 0.7963, 0.6474, 0.6319], ["O", 0.2499, 0.7975, 0.6849], ["O", 0.5955, 0.4404, 0.9035], ["O", 0.0632, 0.0281, 0.6851], ["Hf", 0.7118, 0.533, 0.7219], ["Hf", 0.6575, 0.5946, 0.9304], ["O", 0.7597, 0.8496, 0.6786], ["Tb", 0.6472, 0.2505, 0.7567], ["O", 0.7654, 0.7088, 0.863], ["Hf", 0.1487, 0.6553, 0.6544], ["O", 0.82, 0.322, 0.9143], ["O", 0.6717, 0.0119, 0.9173], ["O", 0.4911, 0.498, 0.6299], ["O", 0.5597, 0.3502, 0.7868], ["O", 0.0157, 0.0081, 0.6292], ["O", 0.0435, 0.0037, 0.8562], ["O", 0.3027, 0.1446, 0.9623], ["O", 0.8535, 0.9588, 0.788], ["O", 0.982, 0.6148, 0.6796], ["Hf", 0.6532, 0.1791, 0.9406], ["O", 0.1675, 0.9345, 0.7315], ["Tb", 0.3045, 0.9842, 0.9274], ["Tb", 0.3357, 0.6806, 0.7857], ["O", 0.5579, 0.8566, 0.8493], ["O", 0.2815, 0.178, 0.7639], ["O", 0.8798, 0.7415, 0.7233], ["O", 0.8235, 0.4492, 0.7342]]}, "definitions": "The barrier for holes is the channel's valence edge less the insulator's, and that for electrons is the insulator's conduction edge less the channel's. By our own rule, the glass's valence edge passes over one filled level for every 20 anions, which in oxides usually puts it 0.2 to 0.7 eV under the highest, and with nitrogen can put it further. Its conduction edge passes over up to as many empty levels that are spread over fewer than ten atoms.", "run_times": ["r²SCAN and HSE06 on the channel's crystal in our DFT code (4 atoms): 11 s on 16 vCPUs (Intel Xeon).", "melt, quench and vibrations of the glass with PET-MAD, 6 runs (97 atoms): 1,595 to 2,672 s each on 4 vCPUs (AMD EPYC).", "r²SCAN relaxation of the glass in our DFT code, 6 runs (97 atoms): 107 to 1,004 s each on 16 vCPUs (AMD EPYC, Intel Xeon).", "levels of the glass in our DFT code, once with HSE06 and twice with dielectric-dependent PBE0, 6 runs (97 atoms): 552 to 1,578 s each on 16 vCPUs (AMD EPYC, Intel Xeon).", "melt and quench of the insulator on the channel with PET-MAD, 10 runs (291 atoms): 1,401 to 2,386 s each on 16 vCPUs (AMD EPYC).", "r²SCAN relaxation of the stack in our DFT code, 10 runs (381 atoms): 451 to 1,040 s each on 16 vCPUs (AMD EPYC, Intel Xeon)."]}